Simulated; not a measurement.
{"formula": "Cu15AuZn4", "space_group": "P4/mmm", "property": "relaxed structure and formation energy", "method": {"name": "r²SCAN", "program": "dft", "known_error": "On alloys and other crystals with few anions or none in our tests, it missed measured formation enthalpies by 0.05 eV per atom and volumes by 1.5% on average. Its competing phases and elements may have used any of our builds. Put on one zero, their energies agreed within 0.13 meV per atom in nine of ten, but about one magnetic run in fifty ended in another state."}, "notes": ["A learned potential took the relaxation's first steps, and DFT finished it. No distortion of lower symmetry was looked for, except any that an order of spins or orbitals brings, so the crystal may be unstable against one.", "The values with spin–orbit coupling rest on a further run, with no atom moved. All the others leave it out.", "The hull is built from a list of measured and predicted phases of these elements, in the same method. Most of those were relaxed by a learned potential and then loosely by DFT, which in a few left the potential's cell as it was.", "In our tests the cohesive energies of 22 transition metals missed by 0.4 eV per atom on average, and a compound carries its elements' errors in proportion.", "The states at the Fermi level are averaged over about 0.1 eV.", "A label such as Cu1 counts that element's sites, in the structure's order.", "The formation energy is relative to fcc Cu, fcc Au and hcp Zn.", "Our list of phases has no other structure of this formula, so none was compared."], "values": {"formation_energy_eV_per_atom": -0.065, "energy_above_hull_meV_per_atom": 5, "cohesive_energy_eV_per_atom": 3.45, "band_gap_eV": 0.0, "states_at_fermi_level_per_eV_per_atom": 0.26, "unenhanced_sommerfeld_coefficient_mJ_per_K2_per_mol_of_atoms": 0.62, "density_g_per_cm3": 9.65, "volume_Å3_per_atom": 12.15, "magnetic_order": "none", "formation_energy_with_spin_orbit_eV_per_atom": -0.067, "band_gap_with_spin_orbit_eV": 0.0, "states_at_fermi_level_with_spin_orbit_per_eV_per_atom": 0.26, "dimensions_of_bonding": 3, "is_polar": false, "nearest_neighbours_Å": {"Cu–Cu": 2.55, "Cu–Zn": 2.55, "Cu–Au": 2.59}, "neighbours": {"Cu1": "4 Au at 2.59 Å and 8 Cu at 2.66 Å [cuboctahedron]", "Cu2, Cu3, Cu4 and Cu6": "8 Cu at 2.55 to 2.59 Å and 4 Zn at 2.55 to 2.59 Å [cuboctahedron]", "Cu5": "2 Zn at 2.55 Å, 8 Cu (2 at 2.57, 4 at 2.59 and 2 at 2.66 Å) and 2 Au at 2.66 Å [cuboctahedron]", "Au": "12 Cu (4 at 2.59 and 8 at 2.66 Å) [cuboctahedron]", "Zn1 and Zn2": "12 Cu at 2.55 to 2.59 Å [cuboctahedron]"}, "shortest_distances_of_other_pairs_Å": {"Zn–Zn": 3.58, "Au–Au": 3.66, "Au–Zn": 3.71}, "lowest_mixture_of_other_formulas": [{"formula": "Cu3Zn", "space_group": "Pm-3m", "share_of_atoms": 0.6, "formation_energy_eV_per_atom": -0.076, "structure_is_by_analogy": true}, {"formula": "Cu2AuZn", "space_group": "P4/mmm", "share_of_atoms": 0.2, "formation_energy_eV_per_atom": -0.124, "structure_is_from": "Alexandria"}, {"formula": "Cu", "share_of_atoms": 0.2}], "energy_above_that_mixture_meV_per_atom": 5}, "structure": {"cell": {"a": 3.656, "c": 18.172}, "sites": [["Cu", "1a", 0, 0, 0], ["Cu", "2e", 0, 0.5, 0.5], ["Cu", "2g", 0, 0, 0.2053], ["Cu", "2g", 0, 0, 0.4019], ["Cu", "4i", 0, 0.5, 0.1063], ["Cu", "4i", 0, 0.5, 0.3032], ["Au", "1c", 0.5, 0.5, 0], ["Zn", "2h", 0.5, 0.5, 0.2039], ["Zn", "2h", 0.5, 0.5, 0.4014]], "relaxed_in": "r²SCAN", "before_relaxation": {"source": "a calculated one from the Alexandria database", "space_group": "P4/mmm", "cell": {"a": 3.656, "c": 18.978}, "sites": [["Cu", "1a", 0, 0, 0], ["Cu", "2e", 0, 0.5, 0.5], ["Cu", "2g", 0, 0, 0.2044], ["Cu", "2g", 0, 0, 0.4017], ["Cu", "4i", 0, 0.5, 0.1056], ["Cu", "4i", 0, 0.5, 0.3028], ["Au", "1c", 0.5, 0.5, 0], ["Zn", "2h", 0.5, 0.5, 0.2028], ["Zn", "2h", 0.5, 0.5, 0.4012]]}}, "notes_on_the_results": {"notes": ["No lower state came from starting with parallel spins."]}, "run_times": {"relaxation_and_ground_state": ["The learned potential PET-MAD, first guess at the structure, which DFT may not use (20 atoms): 11 s on 4 vCPUs (Intel Xeon).", "r²SCAN single point, 4 runs (20 atoms): from 22 s (128 k-points, light settings) to 43 s (128 k-points, spin-polarised, light settings) on 4 vCPUs (Intel Xeon), summing to 2.3 min.", "r²SCAN single point (20 atoms, 900 k-points): 30 s on 16 vCPUs (Intel Xeon).", "r²SCAN relaxation, 2 runs (20 atoms): 16 s (162 k-points, 5 steps) and 66 s (900 k-points, 6 steps) on 16 vCPUs (Intel Xeon).", "r²SCAN single point with band energies (20 atoms, 256 k-points, bands at 124 k-points): 26 s on 16 vCPUs (Intel Xeon).", "r²SCAN single point with density of states (20 atoms, 98 k-points, 784-point k-mesh for the density of states): 21 s on 16 vCPUs (Intel Xeon).", "r²SCAN+SOC single point with density of states (20 atoms, 98 k-points, 784-point k-mesh for the density of states): 43 s on 16 vCPUs (AMD EPYC).", "Together these used 64 vCPU-minutes."]}}